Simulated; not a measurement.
{"property": "how strain changes a hop's barrier", "host": "3C-SiC", "formula": "SiC", "defect": "N on a site of C paired with a vacancy of C", "symbol": "N_C–v_C", "method": "Plane-wave PAW DFT, in a supercell of 256 sites with one k-point away from Γ, Gaussian smearing of 0.01 eV and no symmetry, at 0 K and without vibrations, dispersion or spin–orbit coupling. The starts are the lowest form and the highest saddle of the lowest path for long-range travel that a search with elastic bands had found in r²SCAN, without strain and with an older build. That path keeps the vacancy within 4.4 Å of the guest. r²SCAN relaxed the atoms to 0.005 eV/Å without strain, and to 0.01 at each strain of the series. The saddle, to twice those forces, came from a minimum-mode search that tested its curvature and order once but not its ends, and was mostly followed by relaxations across that mode and our own Newton steps along it. HSE06 and PBEsol each moved the atoms again, without strain. Each method has its own lattice and elastic constants, and its cutoff's middle is 570 eV in r²SCAN, 510 eV in HSE06 and 510 eV in PBEsol. Each relaxed cell was searched for lower electronic states, with an open shell's net spin held. A strained one starts from the unstrained structure and magnetic order, so another form may come lower under strain. Dipoles come from the stress less the perfect supercell's, averaged over the defect's own symmetry. Charged formation energies have Kumagai and Oba's correction, with r²SCAN's static permittivity and its slope in the strain. Their dipoles take the band edge's own slope, in place of the program's estimated offset. A barrier is a plain difference of energies.", "known_error": "This kind missed its check against measurements. The main methods missed five measured migration volumes, all small, by 93% of their mean size on average. Only one was in a host with a gap, germanium, where r²SCAN has the right sign but over twice the size. No saddle's anisotropy was checked. A migration volume can depend on the supercell's size, mostly in oxides and Ge. In r²SCAN a larger supercell changed 13 of 77 migration volumes by over 10% and 0.5 Å³, with a median of 19% among those. Ten of them were among the 32 in oxides, and two among the five in Ge.", "definitions": "Strain and stress are positive in tension. The conventional cell's a lies along x and its b in the plane of x and y, and tensors are listed as xx, yy, zz, yz, xz and xy. The elastic dipole is minus the formation energy's slope in the strain, with the atoms' chemical potentials fixed. The relaxation volume is that energy's slope in the pressure, where 1 Å³ is 6.24 meV/GPa. It's the crystal's change of volume at a fixed number of sites. An atom's listed neighbours are only its nearest, and may leave out bonds that are over about a tenth longer. So these volumes and the series leave out the new site that a vacancy's atom may take elsewhere, which its formation volume and enthalpy would include. A charged defect's values depend on where its electrons go, and have the Fermi level tied to the valence band's top unless they name the conduction band. Where a strain splits either edge, dipoles and slopes take its mean. The barrier is the saddle's energy over the lowest form's, which needn't lie beside it, and leaves out the defect's formation. The migration dipole is the saddle's less the mean over the lowest form's orientations, and a positive migration volume means that pressure raises the barrier. Under biaxial strain the crystal is a film on the named plane with a free face, and under uniaxial stress a bar along the named direction with free sides, both by linear elasticity. Slopes are for the printed orientation under each equivalent plane or direction. The series takes at each sign the one that lowers the energy most, as if the defect could turn, and does so for the form and the saddle separately, so it gives the easiest copy of this hop, which needn't be enough for long-range travel. The barrier's slopes hold only while a strain splits the lowest form's orientations by less than kT.", "notes": ["Another form lay within 0.15 eV of the lowest, and could fall below it under strain.", "At the charge +2: In the search this pair lay above its separated parts at every Fermi level, so it isn't bound, and would last only while they can't move.", "This charge needn't be the stable one at a given Fermi level.", "The series changes the barrier by more than the margin at which the search met another saddle on this path and another path's top. No such rival was strained, so at the larger strains this needn't be the barrier to travel."], "host_crystal": {"space_group": "F-43m", "a_b_c_Å": {"r²SCAN": [4.357, 4.357, 4.357], "HSE06": [4.349, 4.349, 4.349], "PBEsol": [4.356, 4.356, 4.356]}, "volume_per_atom_Å3": {"r²SCAN": 10.34, "HSE06": 10.28, "PBEsol": 10.34}, "bulk_modulus_GPa": {"r²SCAN": 226, "HSE06": 232, "PBEsol": 221}, "elastic_constants_in_r²SCAN_GPa": {"C11": 413, "C12": 133, "C44": 260}, "band_gap_eV": {"r²SCAN": 1.72, "HSE06": 2.22, "PBEsol": 1.24}, "gap_under_pressure_meV_per_GPa": {"r²SCAN": -2.8, "HSE06": -2.6, "PBEsol": -4.0}}, "lowest_form": {"charge": 2, "net_spin_μB": 1, "structure_in_r²SCAN": {"point_group_within_0.04_Å": "2", "in_words": "One N has 4 Si at 1.90 to 1.92 Å, and lies on a site of C, which in the perfect crystal has 4 neighbours at a mean 1.89 Å. A site of C, which in the perfect crystal has 4 neighbours at a mean 1.89 Å, is empty, with 4 Si at 1.92 to 1.94 Å from its middle. The largest moments, in μB, are 0.15 on Si, 0.15 on Si, 0.13 on Si and 0.13 on Si.", "nearest_atoms_Å": ["N 0.00 0.00 -2.17", "Si 1.10 -1.09 -1.07", "Si -1.10 1.09 -1.07", "Si -1.19 -1.07 1.11", "Si 1.19 1.07 1.11", "Si -1.10 -1.10 -3.29", "Si 1.10 1.10 -3.29", "Si 1.20 -1.08 3.26", "Si -1.20 1.08 3.26"]}, "Bader_charges_and_volumes_in_r²SCAN": "N -2.38 e and 14.6 Å³; the perfect host's C -2.89 e and 16.5 Å³; the perfect host's Si +2.89 e and 4.2 Å³", "elastic_dipole_eV": {"r²SCAN": [1.9, -8.4, -8.5, 0.0, 0.0, 0.3], "HSE06": [1.3, -9.5, -9.7, 0.0, 0.0, 0.3], "PBEsol": [1.2, -8.2, -8.4, 0.0, 0.0, 0.2]}, "relaxation_volume_Å3": {"r²SCAN": -3.6, "HSE06": -4.1, "PBEsol": -3.7}, "relaxation_volume_with_the_Fermi_level_at_the_conduction_band_Å3": {"r²SCAN": -4.5, "HSE06": -5.0, "PBEsol": -5.0}}, "saddle": {"charge": 2, "net_spin_μB": 1, "structure_in_r²SCAN": {"point_group_within_0.04_Å": "1", "in_words": "One N has 4 Si at 1.88 to 1.90 Å, and lies on a site of C, which in the perfect crystal has 4 neighbours at a mean 1.89 Å. One C lies between the sites, with 1 Si at 1.78 Å and 1 Si at 2.12 Å. One Si has 2 C at 1.78 to 1.85 Å and 1 N at 1.88 Å, and lies 0.54 Å from a site of Si, which in the perfect crystal has 4 neighbours at a mean 1.89 Å. A site of C, which in the perfect crystal has 4 neighbours at a mean 1.89 Å, is empty, with 3 Si at 1.91 to 2.00 Å and 1 Si at 2.42 Å from its middle. A site of C, which in the perfect crystal has 4 neighbours at a mean 1.89 Å, is empty, with 1 Si at 1.69 Å and 3 Si at 1.94 to 1.97 Å from its middle. The largest moments, in μB, are 0.33 on Si.", "nearest_atoms_Å": ["N -1.63 -0.84 0.90", "C 1.03 0.28 -0.09", "Si -0.68 -0.04 -0.50", "C -1.63 1.35 -1.27", "Si -2.73 -1.94 -0.17", "Si -0.47 -1.88 2.00", "Si -2.67 0.30 2.01", "Si 1.80 2.36 -0.23", "Si 1.81 0.21 1.88", "Si -0.62 -1.82 -2.28", "Si 1.85 -1.74 -0.04", "Si 1.85 0.42 -2.22", "Si -0.52 2.55 2.08"]}, "Bader_charges_and_volumes_in_r²SCAN": "N -2.40 e and 14.6 Å³; C -2.45 e and 16.2 Å³; Si +2.23 e and 7.0 Å³", "elastic_dipole_eV": {"r²SCAN": [19.1, -11.8, -13.3, -2.7, 6.2, 5.8], "HSE06": [18.0, -13.1, -14.5, -2.6, 6.1, 5.8], "PBEsol": [16.4, -11.9, -13.3, -1.9, 5.9, 5.4]}, "relaxation_volume_Å3": {"r²SCAN": -1.4, "HSE06": -2.2, "PBEsol": -2.1}, "relaxation_volume_with_the_Fermi_level_at_the_conduction_band_Å3": {"r²SCAN": -2.3, "HSE06": -3.0, "PBEsol": -3.4}}, "hop": {"largest_moves_between_its_ends": "C by (0.0, 2.1, 2.1) Å", "barrier_eV": {"r²SCAN": 4.51, "HSE06": 4.43, "PBEsol": 4.07}, "migration_dipole_eV": {"r²SCAN": [24.1, -6.8, -8.2, -2.7, 6.2, 5.8], "HSE06": [23.9, -7.1, -8.5, -2.6, 6.1, 5.8], "PBEsol": [21.6, -6.8, -8.1, -1.9, 5.9, 5.4]}, "migration_volume_Å3": {"r²SCAN": 2.1, "HSE06": 1.9, "PBEsol": 1.6}, "slopes_of_the_barrier": {"meV_per_%_of_biaxial_strain": {"(0 0 1)": {"r²SCAN": -226, "HSE06": -225, "PBEsol": -205}, "(0 1 0)": {"r²SCAN": -203, "HSE06": -202, "PBEsol": -182}, "(1 0 0)": {"r²SCAN": 306, "HSE06": 317, "PBEsol": 301}}, "meV_per_%_of_strain_under_uniaxial_stress": {"[1 1 0]": {"r²SCAN": -175, "HSE06": -173, "PBEsol": -160}, "[1 -1 0]": {"r²SCAN": -65, "HSE06": -65, "PBEsol": -58}, "[1 0 -1]": {"r²SCAN": -49, "HSE06": -49, "PBEsol": -41}, "[0 1 1]": {"r²SCAN": 187, "HSE06": 192, "PBEsol": 178}, "[0 1 -1]": {"r²SCAN": 137, "HSE06": 144, "PBEsol": 141}, "[1 0 1]": {"r²SCAN": -166, "HSE06": -164, "PBEsol": -151}}}, "classical_rates_with_an_assumed_prefactor_of_1e13_per_s": {"at_400_°C": {"log10_of_hops_per_s": {"r²SCAN": -20.8, "HSE06": -20.1, "PBEsol": -17.5}, "factor_at_1_GPa_of_pressure": {"r²SCAN": 0.79, "HSE06": 0.81, "PBEsol": 0.84}, "range_of_the_methods_in_decades": 3.3}, "at_1000_°C": {"log10_of_hops_per_s": {"r²SCAN": -4.8, "HSE06": -4.5, "PBEsol": -3.1}, "factor_at_1_GPa_of_pressure": {"r²SCAN": 0.89, "HSE06": 0.9, "PBEsol": 0.91}, "range_of_the_methods_in_decades": 1.7}}}, "agreement_of_the_methods": "Each of the defect's volumes and slopes has 3 methods. Of the 14 that aren't close to zero, they agree on every sign, and their range is a median 11% of the largest size. With r²SCAN in a supercell of 512 sites with its own shape and k-point, the migration volume is 2.2 Å³ against 2.1, which differs by 0% of the host's volume per atom. Its dipole's components change by up to 0.2 eV and its principal values by 0.4, of at most 26.1. The barrier there is 4.53 eV against 4.51, a change of 0.5%.", "series_in_r²SCAN": {"hydrostatic_pressure": {"volume_change_%": [-1.5, 0.0, 1.5], "pressure_GPa": [3.51, 0.0, -3.29], "lowest_form": {"mean_distance_from_N_to_its_4_nearest_Si_Å": [1.899, 1.909, 1.92], "mean_distance_from_an_empty_site_of_C_to_its_neighbours_Å": [1.909, 1.93, 1.95]}, "saddle": {"mean_distance_from_N_to_its_4_nearest_Si_Å": [1.884, 1.894, 1.905], "mean_distance_from_an_empty_site_of_C_to_its_neighbours_less_any_that_has_left_its_site_Å": [1.958, 1.973, 1.989]}, "barrier_eV": [4.553, 4.508, 4.462]}, "biaxial_strain_on_(0 0 1)_unless_another_is_named": {"strain_%": [-2.0, -1.0, 0.0, 1.0, 2.0], "stress_GPa": [-9.86, -4.76, 0.0, 4.44, 8.6], "volume_change_per_unit_strain": 1.35, "lowest_form": {"plane": ["(1 0 0)", "(1 0 0)", null, "(0 0 1)", "(0 0 1)"], "mean_distance_from_N_to_its_4_nearest_Si_Å": [1.891, 1.9, 1.909, 1.919, 1.928], "mean_distance_from_an_empty_site_of_C_to_its_neighbours_Å": [1.89, 1.909, 1.93, 1.947, 1.965]}, "saddle": {"plane": ["(1 0 0)", "(1 0 0)", null, "(0 0 1)", "(0 0 1)"], "mean_distance_from_N_to_its_4_nearest_Si_Å": [1.876, 1.885, 1.894, 1.901, 1.909], "mean_distance_from_an_empty_site_of_C_to_its_neighbours_less_any_that_has_left_its_site_Å": [1.946, 1.96, 1.973, 1.987, 2.002]}, "barrier_eV": [4.112, 4.313, 4.508, 4.326, 4.118]}, "uniaxial_stress_along_[1 1 0]_unless_another_is_named": {"strain_%": [-1.0, 0.0, 1.0], "stress_GPa": [-5.02, 0.0, 4.75], "volume_change_per_unit_strain": 0.72, "lowest_form": {"direction": ["[0 1 1]", null, "[1 1 0]"], "mean_distance_from_N_to_its_4_nearest_Si_Å": [1.905, 1.909, 1.914], "mean_distance_from_an_empty_site_of_C_to_its_neighbours_Å": [1.919, 1.93, 1.939]}, "saddle": {"direction": ["[0 1 1]", null, "[1 1 0]"], "mean_distance_from_N_to_its_4_nearest_Si_Å": [1.889, 1.894, 1.897], "mean_distance_from_an_empty_site_of_C_to_its_neighbours_less_any_that_has_left_its_site_Å": [1.967, 1.973, 1.98]}, "barrier_eV": [4.384, 4.508, 4.373]}}, "run_times": ["r²SCAN relaxation and search for lower states of the perfect supercell, in the DFT code (256 atoms): 160 s on 8 vCPUs (AMD EPYC).", "r²SCAN relaxation and search for lower states, in the DFT code (255 atoms): 1,423 s on 8 vCPUs (Intel Xeon).", "r²SCAN relaxations and searches for lower states under strain of the perfect supercell, in the DFT code, 5 runs (256 atoms): 246 to 502 s each on 8 vCPUs (AMD EPYC).", "r²SCAN relaxations and searches for lower states under strain, in the DFT code (255 atoms): 2,451 s on 8 vCPUs (AMD EPYC).", "r²SCAN saddle search and search for lower states, in the DFT code (255 atoms): 2,266 s on 8 vCPUs (AMD EPYC).", "r²SCAN saddle searches and searches for lower states under strain, in the DFT code (255 atoms): 3,081 s on 8 vCPUs (AMD EPYC).", "HSE06 relaxation and search for lower states of the perfect supercell, in the DFT code (256 atoms): 37 s on one H200.", "HSE06 relaxation and search for lower states, in the DFT code (255 atoms): 1,076 s on 16 vCPUs (AMD EPYC).", "HSE06 saddle search and search for lower states, in the DFT code (255 atoms): 779 s on 16 vCPUs (AMD EPYC).", "PBEsol relaxation and search for lower states of the perfect supercell, in the DFT code (256 atoms): 87 s on 8 vCPUs (AMD EPYC).", "PBEsol relaxation and search for lower states, in the DFT code (255 atoms): 592 s on 8 vCPUs (Intel Xeon).", "PBEsol saddle search and search for lower states, in the DFT code (255 atoms): 1,146 s on 8 vCPUs (Intel Xeon).", "r²SCAN relaxation and search for lower states of the perfect supercell, in the DFT code (512 atoms): 205 s on 32 vCPUs (AMD EPYC).", "r²SCAN relaxation and search for lower states, in the DFT code (511 atoms): 2,049 s on 32 vCPUs (Intel Xeon).", "r²SCAN saddle search and search for lower states, in the DFT code (511 atoms): 798 s on 32 vCPUs (Intel Xeon)."]}